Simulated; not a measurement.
{"formula": "Sc8Te3", "space_group": "C2/m", "property": "phonon spectrum", "method": {"name": "harmonic phonons by finite displacements in r²SCAN", "program": "The DFT code for the forces and phonopy 4.13 for the interpolation, with our own scripts for the force constants and sums"}, "notes": ["The force constants are from frozen waves at 6 distinct wavevectors, on a superlattice that is at least 7 Å across.", "The electrons are smeared by 0.15 eV, which weakens any anomaly that comes from the Fermi surface.", "The zone's boundary is listed only where a wave doubles the cell.", "The forces are those of its calculated ferrimagnetic order at 0 K.", "The k-points can move a metal's low modes far: in our tests a denser mesh raised one by half in one metal, and made a large imaginary one real in another.", "The spectrum is that of this magnetic state, and weak moments that the real metal lacks could hide an instability.", "The dispersion's lines are in the reciprocal axes of the conventional cell, and run from Γ up to the wave that doubles the primitive cell. A point with * is interpolated, which is least sure for the lowest branches, and can make a real mode imaginary. On a superlattice under 10 Å across, a low mode with * can be off by half or more, as one was in our test of HfVGe. Only the lowest and the highest modes are listed, and … stands for the rest.", "r²SCAN can invent an imaginary mode in a magnetic metal: in our test it gave a stable ferromagnet (hcp Co) a large one, in two programs.", "A negative frequency is an imaginary one.", "Wavevectors q are in the reciprocal axes of the conventional cell.", "The values leave out spin–orbit coupling."], "caution": "Some of these results are doubtful; see the notes after them.", "values": {"has_imaginary_modes": null, "most_imaginary_frequency_cm-1": null, "most_imaginary_at": null, "highest_frequency_cm-1": null, "optical_frequencies_at_gamma_cm-1": null, "frequencies_at_zone_boundary_cm-1": null, "dispersion_cm-1": null, "density_of_states": null, "mean_frequency_cm-1": null, "zero_point_energy_meV_per_atom": null, "vibrational_entropy_J_per_K_mol_atoms": null, "isochoric_heat_capacity_J_per_K_mol_atoms": null}, "structure": {"cell": {"a": 29.044, "b": 3.86, "c": 22.417, "beta": 122.62}, "sites": [["Sc", "4i", 0.0073, 0, 0.4124], ["Sc", "4i", 0.0116, 0, 0.932], ["Sc", "4i", 0.0619, 0, 0.7846], ["Sc", "4i", 0.1509, 0, 0.69], ["Sc", "4i", 0.1676, 0, 0.348], ["Sc", "4i", 0.2017, 0, 0.9709], ["Sc", "4i", 0.2392, 0, 0.5424], ["Sc", "4i", 0.2773, 0, 0.8972], ["Sc", "4i", 0.288, 0, 0.3668], ["Sc", "4i", 0.3023, 0, 0.7453], ["Sc", "4i", 0.3282, 0, 0.1545], ["Sc", "4i", 0.3664, 0, 0.5627], ["Sc", "4i", 0.4077, 0, 0.0888], ["Sc", "4i", 0.426, 0, 0.9312], ["Sc", "4i", 0.4373, 0, 0.4466], ["Sc", "4i", 0.4602, 0, 0.785], ["Te", "4i", 0.0562, 0, 0.3267], ["Te", "4i", 0.1048, 0, 0.1868], ["Te", "4i", 0.1303, 0, 0.5377], ["Te", "4i", 0.1308, 0, 0.0301], ["Te", "4i", 0.2595, 0, 0.2207], ["Te", "4i", 0.4251, 0, 0.3069]], "relaxed_in": "r²SCAN", "starting_structure": "a calculated one from the Materials Project"}, "ground_state": {"method": "r²SCAN", "program": "dft", "energy_above_hull_meV_per_atom": 0, "magnetic_order": "ferrimagnetic", "kind_of_order_is_decided_in_this_method": false}, "notes_on_the_results": {"notes": ["Those differ slightly, which adds to the error of any difference between the runs, and can by itself fail a check.", "Harmonic force constants are symmetric, but those from this crystal's frozen waves depart from that by up to 0.64 eV/Å², where under 0.01 is usual. So the waves' forces are unsound, perhaps because the electrons didn't keep one state as the atoms moved, and they don't show whether the crystal would distort. None of the spectrum's numbers counts as a value.", "The imaginary modes weren't calculated again with more k-points, although too few can make one where the bands are steep.", "There are imaginary modes at 3 of the 6 wavevectors that were calculated. The lowest calculated mode is 180i cm⁻¹ at Γ. It has 81% of its kinetic energy on Sc and 19% on Te. Sc moves furthest.", "The sums over the modes don't count as values, since they need every mode to be real. With every imaginary mode, which is 1.0% of all, taken as a real one of the same size, the sums over the zone give a mean frequency of 159 cm⁻¹, a zero-point energy of 29.6 meV per atom, and at 298 K an entropy of 34.4 and a heat capacity of 23.6 J/(K·mol of atoms).", "The remaining notes are on the crystal's structure and ground state.", "The magnetic order is undecided, since the lowest states are too close to rank with confidence. DFT often gives a metal weak moments that the real one lacks, so this one's may not be real."], "on_the_method": {"known_error": "This calculation's forces are unsound, so the errors that the method had in our tests don't apply to it."}}, "run_times": {"this_property": ["r²SCAN single point, 89 runs (44 atoms, 56 k-points, spin-polarised): 8.6 to 57 min each on 16 vCPUs (AMD EPYC), summing to 26 h.", "r²SCAN single point, 263 runs (88 atoms, 28 k-points, spin-polarised): 14 to 75 min each on 32 vCPUs, summing to 92 h.", "r²SCAN single point (88 atoms, 28 k-points, spin-polarised): 26 min on 32 vCPUs (AMD EPYC).", "phonopy, phonon spectrum and thermal properties from given force constants (44 atoms): 4 s on 4 vCPUs (AMD EPYC).", "phonopy, phonon density of states from given force constants (44 atoms): 3 s on 4 vCPUs (AMD EPYC).", "phonopy, phonon dispersion from given force constants (44 atoms): 2 s on 4 vCPUs (AMD EPYC).", "Together these used 3383 vCPU-hours."]}}